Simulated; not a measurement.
{"formula": "Pr2NiO4", "space_group": "I4/mmm", "property": "Bader charges", "method": {"name": "r²SCAN+U (U = 2.4 eV on Ni), with Bader's analysis of the density", "program": "our DFT code", "known_error": "In our tests on ten compounds of lanthanides with 4f in the core, our DFT code's charge on the lanthanide was 0.03 to 0.08 e higher than VASP's, and no other element's differed by more."}, "notes": ["Sites are numbered by element in the order of the structure's list, and are given only where an element's atoms differ by 0.05 e or more.", "A Bader charge is not an oxidation state: in a salt it's usually smaller, and in an alloy it also counts how the atoms share the space.", "Our own script averages the atoms' charges, and gives any maximum of the density on a bond between two like atoms of a non-metal or metalloid to those atoms.", "The remaining notes are on the crystal's structure and ground state.", "A real form can lie above another if it is made at high pressure or temperature. DFT can also misrank two forms, as r²SCAN puts rutile above anatase, and hcp Co above bcc.", "Pr is calculated as trivalent, with its 4f electrons held in the core, so their moment and levels are left out. Its PAW file is pslibrary's, regenerated with an added f projector that was set by agreement with VASP.", "Pr's filled 4f level can really lie above the anions' bands, and narrow the gap greatly.", "In our tests on oxides of divalent Mn or Ni, the gap in r²SCAN with a U was mostly too narrow, by up to 1.8 eV.", "r²SCAN+U can choose the wrong magnetic order, or give one to a crystal that really has none."], "caution": "The crystal's structure or ground state is in some doubt; see the notes after the results.", "values": {"mean_charges_e": {"Pr": 2.17, "Ni": 1.26, "O": -1.4}, "charges_of_unlike_sites_e": {"O1": -1.37, "O2": -1.43}, "mean_basin_volumes_Å3": {"Pr": 17.0, "Ni": 7.7, "O": 12.6}}, "structure": {"cell": {"a": 3.849, "c": 12.441}, "sites": [["Pr", "4e", 0, 0, 0.3645], ["Ni", "2a", 0, 0, 0], ["O", "4c", 0, 0.5, 0], ["O", "4e", 0, 0, 0.1767]], "relaxed_in": "r²SCAN+U (U = 2.4 eV on Ni)", "starting_structure": "a calculated one from the Materials Project"}, "ground_state": {"method": "r²SCAN+U", "program": "our DFT code", "energy_above_hull_meV_per_atom": 21, "magnetic_order_without_4f_moments": "antiferromagnetic"}, "notes_on_the_results": {"notes": ["The remaining notes are on the crystal's structure and ground state.", "Another structure of this formula, a measured one (COD 1006010) in space group Cmce, lies 8 meV per atom below the crystal."]}, "run_times": {"this_property": ["Our DFT code, r²SCAN+U single point with Bader charges (14 atoms, 200 k-points, spin-polarised): 15 s on 16 vCPUs (AMD EPYC)."]}}